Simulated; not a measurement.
{"step": "Ru(tmm)(CO)3* → Ru(CO)3* + tmm*", "covered_by": "NH*, 12 in the cell, or 7.5 a nm²", "abbreviations": {"tmm": "trimethylenemethane, C4H6"}, "face": "Ru(0001)", "about": "Part of a network of reactions for the thermal atomic layer deposition of Ru on itself. The slab was cut from the crystal at rev-vdW-DF2's lattice (a = 2.711, c = 4.276 Å), and is 6.4 Å thick, with its lowest 50% of atoms held. In rev-vdW-DF2's tests of this slab with Cl, CO and an adatom, a finer k-mesh than the energies' moved an energy of adsorption by up to 0.01 eV (0.5%), a wider cell (where the site was the same) by 0.01 eV (0.6%), and more held layers by 0.07 eV (3.3%), where the percentages are of those energies' mean size.", "method": "Plane-wave PAW DFT in our DFT code. rev-vdW-DF2 made the structures and vibrations, from starts that learned potentials proposed, and r²SCAN+rVV10, optB88-vdW and RPBE are single points on those structures. optB88-vdW is close kin to rev-vdW-DF2, so their agreement shows little. RPBE has no dispersion, so it binds large fragments too weakly, to the slab and to each other. A star marks what is adsorbed. Energies are electronic, with no zero-point energy unless they say so. PET-MAD ran with D3 dispersion. The slab is Ru100, with its lowest 50 atoms held, in a cell of 1.59 nm² by 25 Å, with a dipole correction. Its k-mesh is 2×2 shifted for structures and 3×3 shifted for energies, which are extrapolated from a Gaussian smearing of 0.2 eV. Each energy had a search for lower electronic states. rev-vdW-DF2's also tested for a magnet, and the other methods have spin only where it found one. In a bond or a structure the slab's atoms are marked (s) and the layer's (l), and z is from the slab's highest atom under the layer alone. Atoms count as bonded within 1.22 times the sum of their covalent radii plus 0.1 Å, and hollows of different stacking aren't told apart. Wavenumbers are with the slab held still, so by the reduced mass the stretch of a bond to one of its atoms is too low, by up to about half where that atom is much the lighter. The layer is held still too, so the stretch of a heavy atom's bond to one of its light atoms can be several times too low. The layer's copies are spectators, and whatever the equation names is added to them. Every structure has that same count, which stay whole on the slab but are arranged anew, and its energy is taken against the layer alone, as its own search arranged it, which needn't be the lowest way. What is added can squeeze the spectators into the rest of a small cell, which can cost more than on a wide face at this coverage. Only a metal atom that is added, bare or in a complex, may bond to spectators, and not if one of its ligands is their like. Any other bond to one counts as another species, and so as another step. Whether such a layer would form, or last at a process's temperature, isn't tested here. Each reactant and product is at its lowest found, in a cell of its own with the whole layer. But Ru(tmm)(CO)3* was sought by landing the free molecule, so a lower form may lie behind a barrier. A path may pass through such a form, and the values still count from the given one.", "the_layer_alone_in_rev-vdW-DF2": {"copies_by_their_bonds": {"N to 3 Ru": 12}}, "search": "The learned potential PET-MAD began 32 scans, tried tops in 128 further arrangements of the spectators, and refined the lowest. DFT tried 1 of its lowest paths, and a lower one may exist. Moves between sites, of the spectators too, are taken to be faster than the step.", "known_errors": ["Against 15 barriers of small molecules on Ru, Rh, Ir and NiAl, derived from measurements (three are those of functionals that match molecular beams, one of them RPBE), the mean absolute error was 0.41 eV (46% of the mean size) in rev-vdW-DF2, 0.50 (55%) in r²SCAN+rVV10, 0.35 (39%) in optB88-vdW and 0.16 (18%) in RPBE. On average rev-vdW-DF2 put the 7 from the gas 0.56 eV (77%) too low, the 5 splittings on the surface 0.29 eV (31%) too low and the 3 recombinations 0.28 eV (22%) too high. In rev-vdW-DF2, 29 differences between them of over 0.2 eV (0.87 on average) were 58% off, and 86% had the right sign. So rev-vdW-DF2 missed our pass mark (0.2 eV and 25%, with differences under 50% off and 85% right in sign). RPBE met it. Trends between faces are barely tested. No measured case had a halogen, a precursor or a large ligand, or was on Mo or a silicide.", "In all 26 whole reactions that were checked against tabulated enthalpies (of metal halides, carbonyls and RuO₄), all four methods put the way from the gaseous precursor to the film too far uphill, by a mean 1.6 to 1.9 eV a molecule (47% to 57% of the mean size). Their spread doesn't show this error, and how it's shared among the steps is unknown.", "That check is of clean faces. Among spectators only two values were checked, water's binding among O on Ru and CO's barrier to burning among O on Rh (with 0.44 of a layer, against the measured 0.5), and the mean absolute error was 0.18 eV (20% of the mean size) in rev-vdW-DF2, 0.33 (37%) in r²SCAN+rVV10, 0.18 (21%) in optB88-vdW and 0.27 (30%) in RPBE. These are too few for a pass.", "A lower arrangement may exist. A fragment that is no step's reactant has seldom had such a start.", "Of 161 random states and tops on covered faces, a search twice as long from another seed found one lower by over 0.1 eV for 29 (18%), by 1.12 eV at most, and only a higher one for 25. It found one for 1 of the 2 that had none.", "In 14 random cases with no spin in the narrower cells, VASP's r²SCAN+rVV10 gave the saddles' heights over their two ends within 0.008 eV of this program's on average (1.0% of their mean size), and 0.04 eV at worst."], "outcome": "The top is a saddle that was converged on DFT's forces, with a negative curvature along its mode. DFT relaxations from its two sides gave the structures before and after it. Those could stop at 0.05 eV/Å, so either may be a shelf and no true minimum. It's the highest point of a path of several stages, not all of which DFT followed. The reactants are still whole on both sides of this saddle, so it only changes how they're bound. ", "top_above_the_reactants_eV": {"covered": {"rev-vdW-DF2": 1.67, "r²SCAN+rVV10": 1.78, "optB88-vdW": 1.52, "RPBE": 1.55, "range": "0.26 eV, 16% of their mean size (0.26 eV without RPBE)"}, "clean": {"rev-vdW-DF2": 0.41, "r²SCAN+rVV10": 0.39, "optB88-vdW": 0.49, "RPBE": 0.68}}, "top_above_the_free_molecule_eV": {"covered": {"rev-vdW-DF2": -0.98, "r²SCAN+rVV10": -1.53, "optB88-vdW": -0.87, "RPBE": 1.87, "range": "3.40 eV, 259% of their mean size (0.66 eV without RPBE)", "signs": "differ, but only by RPBE's"}, "clean": {"rev-vdW-DF2": -2.99, "r²SCAN+rVV10": -3.6, "optB88-vdW": -2.72, "RPBE": -0.39}}, "rise_of_the_top_from_the_clean_face_eV": {"rev-vdW-DF2": 2.01, "r²SCAN+rVV10": 2.07, "optB88-vdW": 1.85, "RPBE": 2.26, "range": "0.41 eV, 20% of their mean size (0.22 eV without RPBE)", "signs": "agree"}, "entrance": "PET-MAD pressed the molecule through the layer onto the slab and lifted it off in several ways, and DFT relaxed only the highest point of the lowest one or two, with the height of its centre held and springs that keep its bonds from stretching far, which can raise it. A point whose layer then moved by over 0.8 Å is passed over, so the easiest way in may be lower. It lay 4.4 Å from the slab, and at -0.22 eV against the free molecule in rev-vdW-DF2. So no clear barrier over the gas was seen, but the potential may hide one further in.", "rates": {"about": "By transition-state theory, at kT/h over the highest in free energy of the top and the two sides, with no tunnelling, diffusion or count of equivalent paths. Where two fragments meet, a constant is per site, and is to be multiplied by both coverages. The adsorbate's atoms vibrate harmonically on a rigid slab, with imaginary modes and those under 50 cm⁻¹ raised to that, which understates the entropy of what is loosely bound. They leave out the layer's own vibrations and the entropy of its arrangements. The products apart have no energy here, so no rise to them is counted.", "°C": [200, 300, 400], "forward": {"rev-vdW-DF2_zero_point_change_to_the_top_eV": -0.06, "rev-vdW-DF2_prefactor_over_the_top_at_300_°C_per_s": "2.6e+13", "log10_rate_constant_per_s": {"rev-vdW-DF2": [-3.8, -0.8, 1.4], "r²SCAN+rVV10": [-5.0, -1.7, 0.6], "optB88-vdW": [-2.2, 0.6, 2.5], "RPBE": [-2.6, 0.3, 2.3], "range": [2.8, 2.3, 1.9], "range_without_RPBE": [2.8, 2.3, 1.9]}}, "from_the_gas": {"about": "Of an ideal gas that is trapped at every collision, and then either leaves or takes this step, on 15 sites a nm². It assumes a free way to where the path begins, which may be a ready hole in the layer, so the real chance may be orders of magnitude lower.", "collisions_per_site_and_s_at_10_Pa": [5200.0, 4700.0, 4400.0], "log10_chance_per_collision_if_the_way_in_is_free": {"rev-vdW-DF2": [0.0, 0.0, 0.0], "r²SCAN+rVV10": [0.0, 0.0, 0.0], "optB88-vdW": [0.0, 0.0, -0.1], "RPBE": [-25.6, -22.2, -19.8], "range": [25.6, 22.2, 19.8], "range_without_RPBE": [0.0, 0.0, 0.1]}}}, "in_rev-vdW-DF2": {"apart": {"Ru(tmm)(CO)3*": "Ru to 3 Ru; C to 2 Ru; H to 1 Ru; C to 3 Ru (×2); O to 1 Ru (×2)"}, "along_the_path": {"before": {"eV_against_the_top_on_the_structures_mesh": -0.38, "parting_Ru1–C2_Å": 2.24, "bonded": "Ru to 3 Ru; C to 1 Ru; C to 3 Ru (×2); O to 1 Ru (×2)"}, "top": {"eV_against_the_top_on_the_structures_mesh": 0.0, "parting_Ru1–C2_Å": 2.16, "bonded": "Ru to 3 Ru; C to 2 Ru (×2); C to 3 Ru; O to 1 Ru (×2)"}, "after": {"eV_against_the_top_on_the_structures_mesh": -0.83, "parting_Ru1–C2_Å": 2.19, "bonded": "Ru to 3 Ru; C to 2 Ru; H to 1 Ru; C to 1 Ru; C to 3 Ru (×2); O to 1 Ru (×2)"}}, "at_the_top": {"bonds_to_the_slab_Å": {"Ru1–Ru(s)": [2.74, 2.77, 2.97], "C6–Ru(s)": [2.18, 2.52], "C12–Ru(s)": [2.13, 2.14, 2.19], "O13–Ru(s)": [2.17], "C14–Ru(s)": [2.06, 2.4], "O15–Ru(s)": [2.23]}, "own_bonds_Å": {"Ru1–C2": 2.16, "C2–C5": 1.46, "C5–C6": 1.48, "C6–H8": 1.14, "C5–C9": 1.38, "Ru1–C12": 2.05, "C12–O13": 1.26, "Ru1–C14": 1.95, "C14–O15": 1.25, "Ru1–C16": 1.86, "C16–O17": 1.16}, "bader_charge_e": -1.45, "bader_charges_e": {"Ru1": 0.64, "C2": -0.16, "C5": -0.03, "C6": -0.21, "C9": -0.13, "C12": 0.35, "O13": -1.07, "C14": 0.45, "O15": -1.11, "C16": 0.9, "O17": -1.14}, "work_function_eV": {"the_layer_alone": 3.21, "with_it": 3.65}, "wavenumbers_cm-1": "135i 51 63 74 91 111 124 157 161 174 190 286 318 328 348 376 379 400 423 436 449 458 485 491 532 585 607 617 671 732 753 846 926 959 1000 1053 1118 1248 1333 1341 1353 1417 1422 1470 1928 2517 2917 2996 3038 3066 3102", "to_the_nearest_spectators_Å": ["H7–N(l) 2.37", "C12–N(l) 2.88", "H10–N(l) 3.02"], "structure_Å": "Ru1 0.00 0.00 2.20; C2 -0.22 1.72 3.50; H3 0.05 1.49 4.53; H4 -1.21 2.18 3.41; C5 0.82 2.37 2.71; C6 0.43 3.52 1.85; H7 -0.45 4.02 2.25; H8 1.28 4.28 1.86; C9 2.13 1.91 2.73; H10 2.93 2.44 2.19; H11 2.44 1.08 3.37; C12 1.42 -1.24 1.39; O13 2.39 -1.83 1.94; C14 -1.66 -0.83 1.61; O15 -2.55 -1.60 2.04; C16 0.14 -1.03 3.75; O17 0.17 -1.76 4.66; Ru(s) 1.37 0.25 -0.15; Ru(s) -0.04 -2.05 0.06; Ru(s) -1.47 0.26 -0.13; Ru(s) -0.03 2.57 -0.07; Ru(s) 1.26 4.83 -0.14; Ru(s) 2.67 -2.10 -0.19; Ru(s) -2.76 -2.06 -0.14; N(l) -2.60 4.16 1.26; N(l) -0.06 -3.71 1.19; N(l) 5.27 4.11 1.28"}}, "notes": ["On the clean face, the reactants are still whole on both sides of the saddle, so it only changes how they're bound.", "The two faces' tops are bound in unlike ways, so their difference includes a change of path.", "In RPBE the reactant lies above the free molecule at this structure, so barriers and rates from that state mean little there."], "doubts": ["Some of these results are doubtful; see the notes after them."], "notes_on_the_results": {"doubts": ["In rev-vdW-DF2 1 of 5 starts of Ru(tmm)(CO)3* on the clean face didn't stay as they were. The lowest of those became Ru(tmm)(CO)2* + CO*, 0.20 eV below the given state, which may be short-lived."]}, "run_times": ["a search for a fragment's layers with the learned potential PET-MAD (162 atoms): 2,599 s on 16 vCPUs (AMD EPYC).", "anneals by molecular dynamics, and relaxations with a learned potential, and not DFT (124 atoms): 93 s on one shared H100.", "relaxations with a learned potential, and not DFT (124 atoms): 1 s on one shared H100.", "rev-vdW-DF2 relaxation of a slab in our DFT code, 4 runs (124 atoms): 105 to 121 s each on 16 vCPUs (AMD EPYC).", "rev-vdW-DF2 single point on a slab in our DFT code, with a search for lower electronic states, 4 runs (124 to 141 atoms): 83 to 1,520 s each on 16 vCPUs (AMD EPYC, Intel Xeon).", "a search for a fragment's poses with the learned potential PET-MAD (117 atoms): 906 s on 16 vCPUs (AMD EPYC).", "a search for a step's saddles with the learned potential PET-MAD, 4 runs (117 to 141 atoms): 2,198 to 3,962 s each on 16 vCPUs (AMD EPYC, Intel Xeon).", "a search for a fragment's poses among spectators with the learned potential PET-MAD (141 atoms): 1,726 s on 16 vCPUs (Intel Xeon).", "rev-vdW-DF2 search for a saddle and its ends in our DFT code, with the learned potential PET-MAD choosing the steps, 3 runs (141 atoms): 809 to 3,174 s each on 16 vCPUs (Intel Xeon).", "r²SCAN+rVV10 single point on a slab in our DFT code, with a search for lower electronic states, 2 runs (124 to 141 atoms): 419 to 439 s each on 16 vCPUs (AMD EPYC).", "optB88-vdW single point on a slab in our DFT code, with a search for lower electronic states, 2 runs (124 to 141 atoms): 150 to 165 s each on 16 vCPUs (AMD EPYC).", "RPBE single point on a slab in our DFT code, with a search for lower electronic states, 2 runs (124 to 141 atoms): 100 to 127 s each on 16 vCPUs (AMD EPYC).", "rev-vdW-DF2 force constants of an adsorbate by finite differences in our DFT code, 3 runs (141 atoms): 1,266 to 1,874 s each on 16 vCPUs (AMD EPYC, Intel Xeon)."]}